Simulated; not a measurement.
{"material": "I4₁/amd YSi₂(103) on P6₃/mmc Er(0001)", "family": "joints between two conductors", "design": {"substrate": "Er", "film": "YSi2", "fit": 1}, "method": "One abrupt interface between two stoichiometric slabs in vacuum, at 0 K, with the film strained to the substrate. Indices are on the axes of each space group's standard setting. Each crystal was relaxed beforehand in r²SCAN+rVV10 in VASP. The learned potential PET-MAD ranked its faces and endings, and with D3 chose the arrangement, and but for magnetic metals and some other magnets set the film's thinning and inner displacements and each slab's far face, which DFT holds as they are. r²SCAN+rVV10 in our DFT code (PAW, 480 eV, dipole correction) relaxed up to 6 Å on each side of the interface, and the same atoms of each slab alone, for up to three pairs of endings. The values are those of the pair with the highest work of separation less the cost of its two cuts, which is the potential's less what the bare slabs gain in DFT.", "check_against_measurements": {"summary": "The works were compared with published values for 30 pairs. The 6 pairs of solid elements, whose values rest on estimated surface energies, were 0.27 J/m² off (root mean square), but the 24 of a metal on a carbide, nitride or boride, mostly measured as liquid drops and then raised by 28% (the median by which the solid metals' calculated surface energies exceed their liquids' measured surface tensions), were 1.3 J/m² too high on average, and their differences hardly beat predicting none (1.15 against 1.26 J/m²). The work functions of 41 faces, nearly all of elements, were 0.31 eV off, and 0.11 eV too low on average. Works between other compounds, and the distance, are unchecked. About a fifth of the library was added after this comparison: most of its magnets, ordered alloys and semimetals, every crystal of over 24 atoms, and those with Pr, Nd or a noble gas.", "properties": {"work of separation": {"bar": "missed, with an error in a change of 1.18 J/m², against a bar of 0.45 and 1.44 for predicting no change", "least_change_taken_as_resolved": "1.45 J/m²"}, "contact potential": {"bar": "missed, with an error in a change of 0.41 eV, against a bar of 0.30 and 0.82 for predicting no change", "least_change_taken_as_resolved": "0.45 eV"}}}, "known_limit": "Where our DFT code holds a lanthanide's 4f shell in the core, it uses pslibrary's PAW files with an added f projector. That projector was set by agreement with VASP, so a repeat in VASP isn't wholly independent.", "warnings": ["The 4f electrons of Er are held in the core, as for a trivalent atom, by pslibrary's PAW files with an added f projector that was set by agreement with VASP.", "Nothing tests how far the two crystals would react in time, or whether this interface could be grown. Other faces, endings or oxygen contents can give very different values."], "caution": "Some of these results are doubtful; see the notes after them.", "substrate": {"formula": "Er", "space_group": "P6_3/mmc", "lattice_lengths_A": [3.568, 3.568, 5.516], "face": "(0001)", "cells_in_the_ending": 1, "outer_planes_before_relaxing": "Er, Er at 2.8 Å", "bare_work_function_eV": 3.39}, "film": {"formula": "YSi2", "space_group": "I4_1/amd", "lattice_lengths_A": [3.953, 3.953, 14.593], "face": "(103)", "cells_in_the_ending": 1, "outer_planes_before_relaxing": "Si, YSi at 0.8 Å, YSi at 1.6 Å, Si at 2.3 Å", "on_the_relaxed_bare_face": "each element's outermost atom lies at a depth of 0.0 Å for Si and 0.9 Å for Y", "note": "The lattice lengths are the unstrained crystal's, and the bare levels the strained film's.", "bare_work_function_eV": 4.29}, "fit": "4 cells of YSi₂(103) on 13 of Er(0001), with [31-1] along [5-4-10], in 143.4 Å² and 161 atoms; the film is strained by −1.2% and −2.4% in the plane and +2.3% along its normal", "values": {"work_of_separation_J_per_m2": 2.54, "shortest_distance_across_A": 2.77, "contact_potential_eV": 0.9}, "standard_errors": {}, "definitions": {"work_of_separation_J_per_m2": "The energy to part the interface into two relaxed slabs, with the film still strained.", "shortest_distance_across_A": "The shortest distance between an atom of the substrate and one of the film.", "contact_potential_eV": "The film's work function less the substrate's, on the bare faces that join."}, "search": ["the learned potential PET-MAD, with D3's dispersion, relaxed 32 placings, and has a work of separation of 2.47 J/m² for this one", "Er ends, before relaxing and in one cell of its face, in Er, Er at 2.8 Å", "YSi₂ ends, before relaxing and in one cell of its face, in Si, YSi at 0.8 Å, YSi at 1.6 Å, Si at 2.3 Å", "the potential has no spin, and was given Y in place of Er"], "other_endings": [], "bonding": "shortest distance across 2.77 Å (Si–Er, the film's atom first); contacts within 1.17 times their covalent radii and 0.7 Å of both atoms' shortest: Si–Er 21.6 per nm² at 2.77–3.43 Å, Y–Er 5.6 per nm² at 3.30–3.66 Å", "structure": {"cell_A": [[-1.784, 9.271, 0.0], [-14.274, -6.181, 0.0], [0.0, 0.0, 38.4]], "symbols": "Er Er Er Er Er Er Er Er Er Er Er Er Er Er Er Er Er Er Er Er Er Er Er Er Er Er Er Er Er Er Er Er Er Er Er Er Er Er Er Er Er Er Er Er Er Er Er Er Er Er Er Er Er Er Er Er Er Er Er Er Er Er Er Er Er Si Si Y Y Si Si Si Si Y Y Si Si Si Si Y Y Si Si Si Si Y Y Si Si Si Si Y Y Si Si Si Si Y Y Si Si Si Si Y Y Si Si Si Si Y Y Si Si Si Si Y Y Si Si Si Si Y Y Si Si Si Si Y Y Si Si Si Si Y Y Si Si Si Si Y Y Si Si Si Si Y Y Si Si Si Si Y Y Si Si Si Si Y Y Si Si", "substrate_atoms": 65, "positions_from_the_learned_potential_A": [[-10.7, -2.07, 6.7], [-12.49, -1.03, 9.47], [-10.71, -2.06, 12.36], [-12.57, -1.09, 15.21], [-10.76, -1.95, 18.09], [-12.49, 1.02, 6.7], [-14.27, 2.06, 9.47], [-12.49, 1.03, 12.36], [-14.18, 2.1, 15.11], [-12.65, 0.87, 18.02], [-7.14, -2.07, 6.7], [-8.92, -1.03, 9.47], [-7.14, -2.06, 12.36], [-8.94, -1.05, 15.19], [-7.49, -2.25, 18.51], [-8.92, 1.02, 6.7], [-10.7, 2.06, 9.47], [-8.92, 1.03, 12.36], [-10.67, 2.0, 15.29], [-8.44, 0.96, 17.94], [-10.7, 4.11, 6.7], [-10.7, -4.12, 9.47], [-10.71, 4.12, 12.36], [-10.63, -4.16, 15.32], [-10.73, 3.71, 18.55], [-5.35, 1.02, 6.7], [-7.14, 2.06, 9.47], [-5.35, 1.03, 12.36], [-7.07, 2.22, 15.16], [-4.78, 1.99, 18.08], [-7.14, 4.11, 6.7], [-8.92, 5.15, 9.47], [-7.14, 4.12, 12.36], [-8.91, 5.14, 15.44], [-7.17, 4.41, 18.72], [-1.78, 1.02, 6.7], [-3.57, 2.06, 9.47], [-1.78, 1.03, 12.36], [-3.41, 2.09, 15.15], [-1.56, 0.63, 18.28], [-3.57, 4.11, 6.7], [-5.35, 5.15, 9.47], [-3.57, 4.12, 12.36], [-5.37, 5.2, 15.52], [-3.7, 5.32, 18.78], [-5.35, 7.2, 6.7], [-5.35, -1.03, 9.47], [-5.35, 7.21, 12.36], [-5.51, -0.87, 15.35], [-4.18, -1.46, 18.36], [-12.49, -5.16, 6.7], [-14.27, -4.12, 9.47], [-12.49, -5.15, 12.36], [-14.2, -4.27, 15.22], [-12.37, -5.05, 18.3], [-14.27, -2.07, 6.7], [-1.78, 5.15, 9.47], [-14.27, -2.06, 12.36], [-1.84, 5.14, 15.13], [-14.66, -2.31, 17.95], [-1.78, 7.2, 6.7], [-3.57, 8.24, 9.47], [-1.78, 7.21, 12.36], [-3.7, 8.21, 15.22], [-1.54, 7.29, 17.7], [-10.59, -2.57, 31.7], [-12.11, 1.12, 31.17], [-13.34, 4.02, 30.86], [-13.07, -1.67, 30.21], [-14.26, 1.2, 30.26], [-10.43, -2.91, 29.44], [-11.36, 4.31, 28.64], [-11.09, -1.32, 27.88], [-12.29, 1.52, 27.88], [-12.05, -4.08, 27.07], [-13.25, -1.23, 27.08], [-11.2, 3.96, 26.37], [-13.92, 0.41, 25.56], [-10.13, -3.69, 24.83], [-11.3, -0.84, 24.8], [-12.81, 2.85, 24.01], [-12.26, -3.6, 23.93], [-13.79, 0.16, 23.25], [-12.93, -1.94, 22.44], [-10.79, 3.28, 21.72], [-10.26, -3.18, 21.66], [-11.77, 0.45, 21.2], [-12.92, 3.38, 20.77], [-12.76, -2.34, 20.09], [-14.16, -4.12, 31.7], [-1.4, 5.76, 31.17], [-2.64, 8.66, 30.86], [-2.36, 2.97, 30.21], [-3.55, 5.84, 30.26], [-14.0, -4.45, 29.44], [-14.93, 2.76, 28.64], [-14.66, -2.86, 27.88], [-1.58, 6.15, 27.88], [-1.34, 0.56, 27.07], [-2.54, 3.41, 27.08], [-14.76, 2.41, 26.37], [-3.22, 5.04, 25.56], [-13.67, -5.26, 24.76], [-14.84, -2.39, 24.79], [-2.15, 7.45, 24.05], [-1.55, 1.07, 23.89], [-3.02, 4.65, 23.28], [-2.16, 2.67, 22.26], [-14.45, 1.74, 20.13], [-13.86, -4.79, 21.63], [-1.06, 5.21, 21.09], [-2.57, 7.95, 20.43], [-2.39, 2.83, 19.82], [-3.45, 0.52, 31.7], [-4.97, 4.21, 31.17], [-6.2, 7.11, 30.86], [-5.93, 1.42, 30.21], [-7.12, 4.29, 30.26], [-3.3, 0.18, 29.44], [-4.22, 7.4, 28.64], [-3.96, 1.77, 27.88], [-5.15, 4.61, 27.88], [-4.91, -0.99, 27.07], [-6.11, 1.86, 27.08], [-4.06, 7.05, 26.37], [-6.79, 3.5, 25.56], [-2.93, -0.56, 24.82], [-4.14, 2.24, 24.81], [-5.7, 5.93, 24.05], [-5.1, -0.49, 24.01], [-6.65, 3.02, 23.32], [-5.82, 0.98, 22.31], [-3.74, 6.29, 21.74], [-3.2, -0.12, 21.7], [-4.76, 3.43, 21.28], [-5.9, 6.29, 20.74], [-5.98, 0.28, 19.95], [-7.02, -1.03, 31.7], [-8.54, 2.67, 31.17], [-9.77, 5.57, 30.86], [-9.5, -0.12, 30.21], [-10.69, 2.75, 30.26], [-6.86, -1.36, 29.44], [-7.79, 5.85, 28.64], [-7.52, 0.23, 27.88], [-8.72, 3.06, 27.88], [-8.48, -2.53, 27.07], [-9.68, 0.32, 27.08], [-7.63, 5.5, 26.37], [-10.35, 1.95, 25.56], [-6.52, -2.12, 24.87], [-7.72, 0.68, 24.84], [-9.27, 4.4, 24.07], [-8.69, -2.07, 24.04], [-10.17, 1.62, 23.29], [-9.32, -0.44, 22.51], [-7.32, 4.71, 21.81], [-6.69, -1.78, 21.9], [-8.25, 1.96, 21.15], [-9.38, 5.0, 20.7], [-9.24, -0.73, 20.19]], "relaxed_positions_A": [[-10.7, -2.07, 6.7], [-12.49, -1.03, 9.47], [-10.71, -2.06, 12.36], [-12.59, -1.1, 15.11], [-10.8, -1.89, 17.89], [-12.49, 1.02, 6.7], [-14.27, 2.06, 9.47], [-12.49, 1.03, 12.36], [-14.15, 2.08, 14.99], [-12.67, 0.92, 17.83], [-7.14, -2.07, 6.7], [-8.92, -1.03, 9.47], [-7.14, -2.06, 12.36], [-8.93, -1.06, 15.09], [-7.59, -2.32, 18.3], [-8.92, 1.02, 6.7], [-10.7, 2.06, 9.47], [-8.92, 1.03, 12.36], [-10.65, 1.96, 15.19], [-8.42, 0.97, 17.78], [-10.7, 4.11, 6.7], [-10.7, -4.12, 9.47], [-10.71, 4.12, 12.36], [-10.6, -4.16, 15.2], [-10.73, 3.73, 18.31], [-5.35, 1.02, 6.7], [-7.14, 2.06, 9.47], [-5.35, 1.03, 12.36], [-7.06, 2.23, 15.06], [-4.83, 2.03, 17.91], [-7.14, 4.11, 6.7], [-8.92, 5.15, 9.47], [-7.14, 4.12, 12.36], [-8.87, 5.15, 15.31], [-7.18, 4.42, 18.5], [-1.78, 1.02, 6.7], [-3.57, 2.06, 9.47], [-1.78, 1.03, 12.36], [-3.39, 2.08, 15.05], [-1.61, 0.65, 18.03], [-3.57, 4.11, 6.7], [-5.35, 5.15, 9.47], [-3.57, 4.12, 12.36], [-5.38, 5.21, 15.38], [-3.72, 5.36, 18.57], [-5.35, 7.2, 6.7], [-5.35, -1.03, 9.47], [-5.35, 7.21, 12.36], [-5.52, -0.84, 15.17], [-4.3, -1.45, 18.14], [-12.49, -5.16, 6.7], [-14.27, -4.12, 9.47], [-12.49, -5.15, 12.36], [-14.19, -4.32, 15.14], [-12.34, -5.06, 18.04], [-14.27, -2.07, 6.7], [-1.78, 5.15, 9.47], [-14.27, -2.06, 12.36], [-1.86, 5.13, 15.04], [-14.67, -2.3, 17.8], [-1.78, 7.2, 6.7], [-3.57, 8.24, 9.47], [-1.78, 7.21, 12.36], [-3.7, 8.21, 15.09], [-1.54, 7.33, 17.47], [-10.6, -2.59, 31.48], [-12.12, 1.1, 30.95], [-13.36, 4.0, 30.64], [-13.08, -1.69, 29.99], [-14.27, 1.18, 30.04], [-10.45, -2.92, 29.22], [-11.37, 4.29, 28.42], [-11.11, -1.33, 27.67], [-12.3, 1.5, 27.66], [-12.06, -4.09, 26.86], [-13.26, -1.24, 26.86], [-11.21, 3.94, 26.15], [-13.94, 0.39, 25.35], [-10.14, -3.69, 24.59], [-11.31, -0.85, 24.6], [-12.81, 2.84, 23.85], [-12.27, -3.62, 23.68], [-13.82, 0.19, 23.01], [-12.94, -1.91, 22.22], [-10.79, 3.29, 21.47], [-10.26, -3.2, 21.45], [-11.77, 0.47, 20.98], [-12.89, 3.34, 20.44], [-12.77, -2.26, 19.9], [-14.17, -4.13, 31.48], [-1.42, 5.74, 30.95], [-2.65, 8.64, 30.64], [-2.37, 2.95, 29.99], [-3.57, 5.82, 30.04], [-14.01, -4.47, 29.22], [-14.94, 2.75, 28.42], [-14.67, -2.88, 27.67], [-1.59, 6.14, 27.66], [-1.36, 0.54, 26.86], [-2.55, 3.39, 26.86], [-14.78, 2.4, 26.15], [-3.23, 5.03, 25.35], [-13.68, -5.28, 24.5], [-14.85, -2.4, 24.57], [-2.16, 7.44, 23.89], [-1.56, 1.06, 23.64], [-3.05, 4.66, 23.06], [-2.17, 2.7, 22.05], [-14.5, 1.72, 19.93], [-13.9, -4.75, 21.37], [-1.09, 5.24, 20.89], [-2.6, 7.96, 20.12], [-2.36, 2.81, 19.64], [-3.46, 0.5, 31.48], [-4.99, 4.19, 30.95], [-6.22, 7.1, 30.64], [-5.94, 1.4, 29.99], [-7.14, 4.28, 30.04], [-3.31, 0.17, 29.22], [-4.24, 7.38, 28.42], [-3.97, 1.76, 27.67], [-5.16, 4.59, 27.66], [-4.92, -1.0, 26.86], [-6.12, 1.85, 26.86], [-4.07, 7.03, 26.15], [-6.8, 3.48, 25.35], [-2.94, -0.58, 24.58], [-4.16, 2.22, 24.61], [-5.7, 5.91, 23.85], [-5.11, -0.49, 23.78], [-6.65, 3.02, 23.1], [-5.81, 1.01, 22.11], [-3.76, 6.31, 21.52], [-3.2, -0.15, 21.48], [-4.76, 3.46, 21.08], [-5.9, 6.29, 20.51], [-5.96, 0.31, 19.77], [-7.03, -1.04, 31.48], [-8.55, 2.65, 30.95], [-9.79, 5.55, 30.64], [-9.51, -0.14, 29.99], [-10.7, 2.73, 30.04], [-6.88, -1.38, 29.22], [-7.8, 5.84, 28.42], [-7.54, 0.21, 27.67], [-8.73, 3.05, 27.66], [-8.49, -2.55, 26.86], [-9.69, 0.3, 26.86], [-7.64, 5.49, 26.15], [-10.37, 1.94, 25.35], [-6.53, -2.12, 24.62], [-7.74, 0.68, 24.62], [-9.27, 4.38, 23.86], [-8.7, -2.08, 23.81], [-10.2, 1.62, 23.07], [-9.32, -0.43, 22.28], [-7.31, 4.7, 21.57], [-6.68, -1.79, 21.67], [-8.26, 1.97, 20.95], [-9.39, 4.95, 20.44], [-9.24, -0.73, 19.97]], "largest_force_eV_per_A": 0.027}, "notes_on_the_results": {"warnings": ["The joined cell has rearranged, moving an atom of Er in Er by 1.4 Å and an atom of Si in YSi₂ by 1.5 Å, and another search could end elsewhere."]}, "run_times": ["structure search with the learned potential PET-MAD and D3 (161 atoms): 216 s on 16 vCPUs (AMD EPYC).", "r²SCAN+rVV10 relaxation of a slab in our DFT code, 3 runs (65 to 161 atoms): 155 to 690 s each on 16 vCPUs (AMD EPYC, Intel Xeon).", "r²SCAN+rVV10 single point of a slab in our DFT code, 3 runs (65 to 161 atoms): 41 to 280 s each on 16 vCPUs (AMD EPYC)."]}